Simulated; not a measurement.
{"formula": "YbMgSn", "space_group": "P-62m", "property": "orbital make-up of the electronic states", "method": {"name": "r²SCAN, with Löwdin's projections of the states", "program": "our DFT code", "known_error": "In our tests on 61 crystals, our DFT code and VASP agreed within 0.05 eV on a centre and 1 point on a share nine times in ten, but another choice of orbitals often changes a share by 10 to 60% of itself, and typically moves a centre by 0.1 eV, or by 0.3 for an early metal's d and 0.7 for a metal's p."}, "notes": ["Our DFT code projects the states on free atoms' orbitals, made orthogonal by Löwdin's method, and our own script averages over energy, so counts and shares are approximate.", "A shell's centre is the mean energy of the middle 80% of its filled states, over all its element's atoms, and its marks are the means around their 10% and 90% points. Its count includes its share of the bonds, so a formally empty shell has one too.", "Energies are from the Fermi level, and states are counted down to −12 eV, or −17 for Yb 5d, Sn 5s and Sn 5p. A shell may have gaps between its marks, so its centre is a mean and needn't be a level. Weight in a distant band can pull a mark far out, and the centre too.", "Densities of states are of both spins, and are converged to about 5%, except beside narrow peaks and in dips. Those at the Fermi level are averaged over about 0.1 eV, so beside a steep edge they take in its tail.", "The rest of the states lies in shells that aren't named, such as most elements' outer s, or in no orbital, as between the atoms. Most metals' empty p shells aren't projected on, so their neighbours' counts and shares take in part of that weight.", "The d shell of Yb is wide enough to take in part of the neighbours' states, so its weight in the filled states and at the Fermi level can be too high.", "These states are calculated without spin–orbit coupling, which would split Sn 5p and Yb 4f.", "The remaining notes are on the crystal's structure and ground state.", "r²SCAN binds trivalent Yb too weakly, by about 0.6 eV for each Yb atom beyond its usual error, and divalent YbCl₂ by 0.4, in our tests against measurement. It also puts Yb's filled 4f levels too high, which narrows the gap of a compound of divalent Yb or closes it."], "caution": "The crystal's structure or ground state is in some doubt; see the notes after the results.", "structure": {"cell": {"a": 7.587, "c": 4.664}, "sites": [["Yb", "3f", 0.4259, 0, 0], ["Mg", "3g", 0.754, 0, 0.5], ["Sn", "1a", 0, 0, 0], ["Sn", "2d", "1/3", "2/3", 0.5]], "relaxed_in": "r²SCAN", "starting_structure": "a calculated one from the Materials Project"}, "values": {"filled_shells": {"Yb 5d": {"electrons_per_atom": 1.9, "centre_eV": -3.31, "lower_mark_eV": -8.0, "upper_mark_eV": -0.9}, "Yb 4f": {"electrons_per_atom": 13.8, "centre_eV": -0.3, "lower_mark_eV": -0.4, "upper_mark_eV": -0.2}, "Sn 5s": {"electrons_per_atom": 1.3, "centre_eV": -7.94, "lower_mark_eV": -8.9, "upper_mark_eV": -5.1}, "Sn 5p": {"electrons_per_atom": 3.6, "centre_eV": -2.52, "lower_mark_eV": -4.4, "upper_mark_eV": -1.3}}, "states_at_the_fermi_level_per_eV_per_atom": 0.16, "mean_states_per_eV_per_atom_in_ranges_from_the_fermi_level": {"−1.5 to 0 eV": 3.32, "−0.3 to 0 eV": null, "0 to 0.3 eV": 0.27, "0 to 1.5 eV": 0.56}, "shares_at_the_fermi_level_percent": {"Yb 4f": 67, "Yb 5d": 15, "Sn 5p": 11, "the rest": 7}, "states_at_the_fermi_level_per_eV_per_atom_of_its_element": {"Yb 5d": 0.07, "Yb 4f": 0.32, "Sn 5s": 0.001, "Sn 5p": 0.055}}, "ground_state": {"method": "r²SCAN", "program": "our DFT code", "energy_above_hull_meV_per_atom": 0, "magnetic_order": "none"}, "notes_on_the_results": {"notes": ["No value is given for the mean density of states from −0.3 to 0 eV, since the k-mesh may be too coarse for it.", "Within 1.5 eV of the Fermi level the density of states, per eV and atom and averaged over about 0.1 eV, is highest (22.79) at −0.30 eV. It stays above half of that from −0.38 to −0.23 eV. Within 1.5 eV of the Fermi level it is lowest (0.008) at −0.65 eV.", "The remaining notes are on the crystal's structure and ground state.", "Learned potentials relaxed some other structures of this formula and put them higher, and DFT didn't calculate them, so one may still be lower.", "The ground state's bands, in r²SCAN, touch or overlap only slightly, and that functional can close a real gap."]}, "run_times": {"this_property": ["Our DFT code, r²SCAN single point with density of states (9 atoms, 288 k-points, 1,400-point k-mesh for the density of states): 26 s on 16 vCPUs (AMD EPYC)."]}}